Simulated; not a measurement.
{"formula": "LaPdCuAu", "space_group": "R3m", "property": "relaxed structure and formation energy", "method": {"name": "r²SCAN", "program": "dft", "known_error": "On alloys and other crystals with few anions or none in our tests, it missed measured formation enthalpies by 0.05 eV per atom and volumes by 1.5% on average. Its competing phases and elements may have used any of our builds. Put on one zero, their energies agreed within 0.13 meV per atom in nine of ten, but about one magnetic run in fifty ended in another state."}, "notes": ["A learned potential took the relaxation's first steps, and DFT finished it. No distortion of lower symmetry was looked for, except any that an order of spins or orbitals brings, so the crystal may be unstable against one.", "The values with spin–orbit coupling rest on a further run, with no atom moved. All the others leave it out.", "The hull is built from a list of measured and predicted phases of these elements, in the same method. Most of those were relaxed by a learned potential and then loosely by DFT, which in a few left the potential's cell as it was.", "In our tests the cohesive energies of 22 transition metals missed by 0.4 eV per atom on average, and a compound carries its elements' errors in proportion.", "The states at the Fermi level are averaged over about 0.1 eV.", "The formation energy is relative to double hcp La, fcc Pd (ferromagnetic in r²SCAN, unlike the real metal; the moments lower that metal by about 10 meV per Pd atom), fcc Cu and fcc Au.", "Our list of phases has no other structure of this formula, so none was compared."], "structure": {"cell": {"a": 4.394, "c": 14.956}, "sites": [["La", "3a", 0, 0, 0], ["Pd", "3a", 0, 0, 0.2122], ["Cu", "3a", 0, 0, 0.5108], ["Au", "3a", 0, 0, 0.7903]], "relaxed_in": "r²SCAN", "before_relaxation": {"source": "a calculated one from the Alexandria database", "space_group": "R3m", "cell": {"a": 4.453, "c": 14.878}, "sites": [["La", "3a", 0, 0, 0], ["Pd", "3a", 0, 0, 0.2133], ["Cu", "3a", 0, 0, 0.5126], ["Au", "3a", 0, 0, 0.789]]}}, "values": {"formation_energy_eV_per_atom": -0.606, "energy_above_hull_meV_per_atom": 71, "cohesive_energy_eV_per_atom": 4.44, "band_gap_eV": 0.0, "states_at_fermi_level_per_eV_per_atom": 0.35, "unenhanced_sommerfeld_coefficient_mJ_per_K2_per_mol_of_atoms": 0.83, "density_g_per_cm3": 10.08, "volume_Å3_per_atom": 20.84, "magnetic_order": "none", "formation_energy_with_spin_orbit_eV_per_atom": -0.613, "band_gap_with_spin_orbit_eV": 0.0, "states_at_fermi_level_with_spin_orbit_per_eV_per_atom": 0.37, "dimensions_of_bonding": 3, "is_polar": true, "nearest_neighbours_Å": {"Pd–Cu": 2.59, "Cu–Au": 2.66, "La–Pd": 3.12}, "neighbours": {"La": "4 Pd (3 at 3.12 and 1 at 3.17 Å), 4 Au at 3.14 Å and 3 Cu at 3.45 Å", "Pd": "3 Cu at 2.59 Å, 3 Au at 2.86 Å and 4 La (3 at 3.12 and 1 at 3.17 Å)", "Cu": "3 Pd at 2.59 Å, 3 Au at 2.66 Å and 3 La at 3.45 Å", "Au": "3 Cu at 2.66 Å, 3 Pd at 2.86 Å and 4 La at 3.14 Å"}, "lowest_mixture_of_other_formulas": [{"formula": "LaPd2Cu3", "space_group": "Cmmm", "share_of_atoms": 0.5, "formation_energy_eV_per_atom": -0.465, "structure_is_by_analogy": true}, {"formula": "LaAu2", "space_group": "Imma", "share_of_atoms": 0.25, "formation_energy_eV_per_atom": -0.883, "structure_is_from": "the Materials Project"}, {"formula": "LaPdAu", "space_group": "P-62m", "share_of_atoms": 0.25, "formation_energy_eV_per_atom": -0.896, "structure_is_by_analogy": true}], "energy_above_that_mixture_meV_per_atom": 71}, "notes_on_the_results": {"notes": ["No lower state came from starting with parallel or opposed spins."]}, "run_times": {"relaxation_and_ground_state": ["The learned potential PET-MAD, first guess at the structure, which DFT may not use (4 atoms): 12 s on 4 vCPUs (AMD EPYC).", "r²SCAN single point, 7 runs: from 9 s (4 atoms, 448 k-points, light settings) to 30 s (8 atoms, 256 k-points, spin-polarised, light settings) on 4 vCPUs (Intel Xeon), summing to 1.7 min.", "r²SCAN single point, 2 runs (8 atoms, spin-polarised, light settings): 16 s (224 k-points) and 17 s (256 k-points) on 16 vCPUs (Intel Xeon).", "r²SCAN relaxation (4 atoms, 675 k-points, 7 steps): 25 s on 4 vCPUs (Intel Xeon).", "r²SCAN relaxation (4 atoms, 2,700 k-points, 4 steps): 13 s on 16 vCPUs (Intel Xeon).", "r²SCAN single point with band energies (4 atoms, 675 k-points, bands at 264 k-points): 33 s on 4 vCPUs (Intel Xeon).", "r²SCAN single point with density of states (4 atoms, 2,000 k-points): 24 s on 4 vCPUs (Intel Xeon).", "r²SCAN+SOC single point with density of states (4 atoms, 2,000 k-points): 38 s on 16 vCPUs (Intel Xeon).", "Together these used 36 vCPU-minutes."]}}